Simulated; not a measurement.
{"formula": "Ti4RhIr", "space_group": "C2/m", "property": "electric field gradients and quadrupole couplings", "method": {"name": "r²SCAN", "program": "dft", "known_error": "These runs use's own PAW data, which differ from the ground state's."}, "notes": ["The gradients are for atoms at rest. Vzz is the tensor's principal value of largest size. A coupling is the size of eQVzz/h, for the isotope's tabulated quadrupole moment Q (Stone, IAEA, INDC(NDS)-0833, 2021). A site's number counts its element's sites in the structure's order.", "Spin–orbit coupling is left out, which can move the gradients at and beside Ir. In our tests it moved some heavy elements' by next to nothing, and Bi's in Bi₂Se₃ by over half."], "caution": "Some of these results are doubtful; see the notes after them.", "values": {"sites": {"Ti1": {"Vzz_1e21_V_per_m2": 1.65, "asymmetry": 0.17, "isotope": "49Ti", "quadrupole_coupling_size_MHz": 9.86, "highest_NQR_line_MHz": 2.11}, "Ti2": {"Vzz_1e21_V_per_m2": 1.6, "asymmetry": 0.09, "isotope": "49Ti", "quadrupole_coupling_size_MHz": 9.58, "highest_NQR_line_MHz": 2.05}, "Rh": {"Vzz_1e21_V_per_m2": -1.26, "asymmetry": 0.35}, "Ir": {"Vzz_1e21_V_per_m2": -9.65, "asymmetry": 0.02, "Vzz_axis": "at 55° to its shortest bond (to Ti)", "isotope": "191Ir", "quadrupole_coupling_size_MHz": 190, "highest_NQR_line_MHz": 95.2}}}, "structure": {"cell": {"a": 10.243, "b": 3.057, "c": 6.113, "beta": 107.31}, "sites": [["Ti", "4i", 0.3375, 0, 0.6687], ["Ti", "4i", 0.3389, 0, 0.1693], ["Rh", "2a", 0, 0, 0], ["Ir", "2c", 0, 0, 0.5]], "relaxed_in": "r²SCAN", "starting_structure": "a calculated one from the Alexandria database"}, "ground_state": {"method": "r²SCAN", "program": "dft", "energy_above_hull_meV_per_atom": 0, "magnetic_order": "none"}, "notes_on_the_results": {"notes": ["By Löwdin's projections in the DFT code, Ir's d orbitals hold 8.01 electrons, and dxy + dx²−y² − (dxz + dyz)/2 − dz² is +0.06, with z along the axis of Vzz. These counts move charge from anions to cations, so they compare only between sites with like neighbours, and to about 0.03 electron. A positive imbalance makes Vzz more positive, but uneven p orbitals, which aren't counted, often outweigh it.", "The gradient at Ir is less sure than the known error says.", "At Ti1, Ti2 and Rh, a coarser mesh of k-points may change the gradient by up to a quarter, or by 0.04 × 10²¹ V/m² where it is small.", "The remaining notes are on the crystal's structure and ground state.", "Learned potentials relaxed some other structures of this formula and put them higher, and DFT didn't calculate them, so one may still be lower."]}, "run_times": {"this_property": ["r²SCAN single point with electric field gradients (6 atoms, 4,320 k-points): 3.5 min on 4 vCPUs (Intel Xeon).", "r²SCAN single point with electric field gradients on a coarser k-mesh as a check (6 atoms, 2,304 k-points): 1.7 min on 4 vCPUs (Intel Xeon).", "r²SCAN single point (6 atoms, 972 k-points): 33 s on 4 vCPUs (AMD EPYC).", "Together these used 23 vCPU-minutes."]}}